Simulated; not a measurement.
{"series": "CH₃OH splitting across the bonds of amorphous Si₂N₂O", "what_changes": "the bond", "about": "These values are gathered from the members' own records, and the series may have further members that aren't given here. A pair of members is compared in the methods that have both. The methods disagree on it if two put it in opposite orders, each by more than any stated margin, and it's otherwise too close to tell if one is within that margin. Signs are counted likewise. A percentage is null where the mean size is within the margin. Agreement between methods doesn't show that they're right.", "quantities": [{"quantity": "the lowest top over the free gas, in eV", "methods_and_checks": ["Plane-wave PAW DFT in VASP 6.6.1, at Γ, in periodic amorphous cells with no surface, which a learned potential quenched or annealed and DFT relaxed. The learned potential PET-MAD searched the bonds, and r²SCAN+rVV10 repeated a few. The other methods are single points at its structures. A molecule H–Y splits across a bond M–X, to give M–Y and X–H. It reacts, with no second one to help it, and energies have no zero-point term. A top is a path's highest saddle, and its barrier counts from the lowest minimum found before it, inside the film. A lowest value is among the few bonds that DFT repeated, and a typical one is a mean over about three near the potential's median. Energies over the free gas include the strain of making room in a cell of fixed volume, which a surface would spare, and which can outweigh the bonds' own energies in a dense film or for a large molecule. At a metal, Y usually ends among several cations, of which M is only one and needn't be the nearest, so a film's different bonds can give much the same products. In a silicate X may have no second Si, so that the reaction there cuts no bridge between two Si. These reactions missed our thin check against measurements: the lowest energies of reaction were about 1.1 eV (530%) too low, the measured ones lay between our lowest and typical ones, and one of three orders was wrong. In small molecules all four functionals put such tops about 0.2 eV (15%) under CCSD(T)'s, so their agreement doesn't bound the error. A typical value is also unsure by about 0.2 eV (11 to 27%), from the choice of bonds. In films with a metal, a harder search moved values by up to 0.4 eV (about half their size), and a large molecule's typical ones by far more."], "members": [{"member": "Si–N", "note": "M and X stay bonded.", "r²SCAN+rVV10": 0.9, "r²SCAN": 1.42, "rev-vdW-DF2": 0.96, "PBE0-D3(BJ)": 0.89}, {"member": "Si–O", "note": "M and X stay bonded.", "r²SCAN+rVV10": -0.12, "r²SCAN": 0.39, "rev-vdW-DF2": 0.05, "PBE0-D3(BJ)": -0.08}], "agreement": {"margin": 0.1, "all methods": {"on_each_member's_sign": {"agree": 1, "disagree": 1}, "on_each_pair's_order": {"agree": 1, "disagree": 0}}, "r²SCAN against r²SCAN+rVV10": {"on_each_member's_sign": {"agree": 1, "disagree": 1}, "on_each_pair's_order": {"agree": 1, "disagree": 0}, "mean_difference": 0.515, "mean_absolute_difference_as_percent_of_the_mean_size": 101.0, "mean_absolute_difference_in_changes_between_members_as_percent_of_their_mean_size": 1.0}, "rev-vdW-DF2 against r²SCAN+rVV10": {"on_each_member's_sign": {"agree": 1, "disagree": 0, "too_close_to_tell": 1}, "on_each_pair's_order": {"agree": 1, "disagree": 0}, "mean_difference": 0.115, "mean_absolute_difference_as_percent_of_the_mean_size": 22.5, "mean_absolute_difference_in_changes_between_members_as_percent_of_their_mean_size": 10.8}, "PBE0-D3(BJ) against r²SCAN+rVV10": {"on_each_member's_sign": {"agree": 1, "disagree": 0, "too_close_to_tell": 1}, "on_each_pair's_order": {"agree": 1, "disagree": 0}, "mean_difference": 0.015, "mean_absolute_difference_as_percent_of_the_mean_size": 4.9, "mean_absolute_difference_in_changes_between_members_as_percent_of_their_mean_size": 4.9}}}, {"quantity": "the barrier at the bond with the lowest top, in eV", "methods_and_checks": ["Plane-wave PAW DFT in VASP 6.6.1, at Γ, in periodic amorphous cells with no surface, which a learned potential quenched or annealed and DFT relaxed. The learned potential PET-MAD searched the bonds, and r²SCAN+rVV10 repeated a few. The other methods are single points at its structures. A molecule H–Y splits across a bond M–X, to give M–Y and X–H. It reacts, with no second one to help it, and energies have no zero-point term. A top is a path's highest saddle, and its barrier counts from the lowest minimum found before it, inside the film. A lowest value is among the few bonds that DFT repeated, and a typical one is a mean over about three near the potential's median. Energies over the free gas include the strain of making room in a cell of fixed volume, which a surface would spare, and which can outweigh the bonds' own energies in a dense film or for a large molecule. At a metal, Y usually ends among several cations, of which M is only one and needn't be the nearest, so a film's different bonds can give much the same products. In a silicate X may have no second Si, so that the reaction there cuts no bridge between two Si. These reactions missed our thin check against measurements: the lowest energies of reaction were about 1.1 eV (530%) too low, the measured ones lay between our lowest and typical ones, and one of three orders was wrong. In small molecules all four functionals put such tops about 0.2 eV (15%) under CCSD(T)'s, so their agreement doesn't bound the error. A typical value is also unsure by about 0.2 eV (11 to 27%), from the choice of bonds. In films with a metal, a harder search moved values by up to 0.4 eV (about half their size), and a large molecule's typical ones by far more."], "members": [{"member": "Si–N", "note": "M and X stay bonded.", "r²SCAN+rVV10": 1.05, "r²SCAN": 1.05, "rev-vdW-DF2": 0.99, "PBE0-D3(BJ)": 1.07}, {"member": "Si–O", "note": "M and X stay bonded.", "r²SCAN+rVV10": 0.58, "r²SCAN": 0.58, "rev-vdW-DF2": 0.56, "PBE0-D3(BJ)": 0.57}], "agreement": {"margin": 0.1, "all methods": {"on_each_member's_sign": {"agree": 2, "disagree": 0}, "on_each_pair's_order": {"agree": 1, "disagree": 0}}, "r²SCAN against r²SCAN+rVV10": {"on_each_member's_sign": {"agree": 2, "disagree": 0}, "on_each_pair's_order": {"agree": 1, "disagree": 0}, "mean_difference": 0.0, "mean_absolute_difference_as_percent_of_the_mean_size": 0.0, "mean_absolute_difference_in_changes_between_members_as_percent_of_their_mean_size": 0.0}, "rev-vdW-DF2 against r²SCAN+rVV10": {"on_each_member's_sign": {"agree": 2, "disagree": 0}, "on_each_pair's_order": {"agree": 1, "disagree": 0}, "mean_difference": -0.04, "mean_absolute_difference_as_percent_of_the_mean_size": 4.9, "mean_absolute_difference_in_changes_between_members_as_percent_of_their_mean_size": 8.5}, "PBE0-D3(BJ) against r²SCAN+rVV10": {"on_each_member's_sign": {"agree": 2, "disagree": 0}, "on_each_pair's_order": {"agree": 1, "disagree": 0}, "mean_difference": 0.005, "mean_absolute_difference_as_percent_of_the_mean_size": 1.8, "mean_absolute_difference_in_changes_between_members_as_percent_of_their_mean_size": 6.4}}}, {"quantity": "the lowest energy of reaction, in eV", "methods_and_checks": ["Plane-wave PAW DFT in VASP 6.6.1, at Γ, in periodic amorphous cells with no surface, which a learned potential quenched or annealed and DFT relaxed. The learned potential PET-MAD searched the bonds, and r²SCAN+rVV10 repeated a few. The other methods are single points at its structures. A molecule H–Y splits across a bond M–X, to give M–Y and X–H. It reacts, with no second one to help it, and energies have no zero-point term. A top is a path's highest saddle, and its barrier counts from the lowest minimum found before it, inside the film. A lowest value is among the few bonds that DFT repeated, and a typical one is a mean over about three near the potential's median. Energies over the free gas include the strain of making room in a cell of fixed volume, which a surface would spare, and which can outweigh the bonds' own energies in a dense film or for a large molecule. At a metal, Y usually ends among several cations, of which M is only one and needn't be the nearest, so a film's different bonds can give much the same products. In a silicate X may have no second Si, so that the reaction there cuts no bridge between two Si. These reactions missed our thin check against measurements: the lowest energies of reaction were about 1.1 eV (530%) too low, the measured ones lay between our lowest and typical ones, and one of three orders was wrong. In small molecules all four functionals put such tops about 0.2 eV (15%) under CCSD(T)'s, so their agreement doesn't bound the error. A typical value is also unsure by about 0.2 eV (11 to 27%), from the choice of bonds. In films with a metal, a harder search moved values by up to 0.4 eV (about half their size), and a large molecule's typical ones by far more."], "members": [{"member": "Si–N", "note": "M and X stay bonded.", "r²SCAN+rVV10": -0.87, "r²SCAN": -0.36, "rev-vdW-DF2": -0.6, "PBE0-D3(BJ)": -0.93}, {"member": "Si–O", "note": "M and X stay bonded.", "r²SCAN+rVV10": -0.69, "r²SCAN": -0.18, "rev-vdW-DF2": -0.48, "PBE0-D3(BJ)": -0.67}], "agreement": {"margin": 0.1, "all methods": {"on_each_member's_sign": {"agree": 2, "disagree": 0}, "on_each_pair's_order": {"agree": 1, "disagree": 0}}, "r²SCAN against r²SCAN+rVV10": {"on_each_member's_sign": {"agree": 2, "disagree": 0}, "on_each_pair's_order": {"agree": 1, "disagree": 0}, "mean_difference": 0.51, "mean_absolute_difference_as_percent_of_the_mean_size": 65.4, "mean_absolute_difference_in_changes_between_members_as_percent_of_their_mean_size": 0.0}, "rev-vdW-DF2 against r²SCAN+rVV10": {"on_each_member's_sign": {"agree": 2, "disagree": 0}, "on_each_pair's_order": {"agree": 1, "disagree": 0}, "mean_difference": 0.24, "mean_absolute_difference_as_percent_of_the_mean_size": 30.8, "mean_absolute_difference_in_changes_between_members_as_percent_of_their_mean_size": 33.3}, "PBE0-D3(BJ) against r²SCAN+rVV10": {"on_each_member's_sign": {"agree": 2, "disagree": 0}, "on_each_pair's_order": {"agree": 1, "disagree": 0}, "mean_difference": -0.02, "mean_absolute_difference_as_percent_of_the_mean_size": 5.1, "mean_absolute_difference_in_changes_between_members_as_percent_of_their_mean_size": 44.4}}}, {"quantity": "a typical top over the free gas, in eV", "methods_and_checks": ["Plane-wave PAW DFT in VASP 6.6.1, at Γ, in periodic amorphous cells with no surface, which a learned potential quenched or annealed and DFT relaxed. The learned potential PET-MAD searched the bonds, and r²SCAN+rVV10 repeated a few. The other methods are single points at its structures. A molecule H–Y splits across a bond M–X, to give M–Y and X–H. It reacts, with no second one to help it, and energies have no zero-point term. A top is a path's highest saddle, and its barrier counts from the lowest minimum found before it, inside the film. A lowest value is among the few bonds that DFT repeated, and a typical one is a mean over about three near the potential's median. Energies over the free gas include the strain of making room in a cell of fixed volume, which a surface would spare, and which can outweigh the bonds' own energies in a dense film or for a large molecule. At a metal, Y usually ends among several cations, of which M is only one and needn't be the nearest, so a film's different bonds can give much the same products. In a silicate X may have no second Si, so that the reaction there cuts no bridge between two Si. These reactions missed our thin check against measurements: the lowest energies of reaction were about 1.1 eV (530%) too low, the measured ones lay between our lowest and typical ones, and one of three orders was wrong. In small molecules all four functionals put such tops about 0.2 eV (15%) under CCSD(T)'s, so their agreement doesn't bound the error. A typical value is also unsure by about 0.2 eV (11 to 27%), from the choice of bonds. In films with a metal, a harder search moved values by up to 0.4 eV (about half their size), and a large molecule's typical ones by far more."], "members": [{"member": "Si–N", "note": "It's over 3 bonds. M and X stay bonded at 3 of them.", "r²SCAN+rVV10": 3.11, "r²SCAN": 3.63, "rev-vdW-DF2": 3.15, "PBE0-D3(BJ)": 3.0}, {"member": "Si–O", "note": "It's over 3 bonds. M and X stay bonded at 3 of them. A doubt at one of them: The path's own end is only 0.18 eV under its top, so the way on to the products' lowest form may pass higher.", "r²SCAN+rVV10": 3.39, "r²SCAN": 3.91, "rev-vdW-DF2": 3.51, "PBE0-D3(BJ)": 3.28}], "agreement": {"margin": 0.1, "all methods": {"on_each_member's_sign": {"agree": 2, "disagree": 0}, "on_each_pair's_order": {"agree": 1, "disagree": 0}}, "r²SCAN against r²SCAN+rVV10": {"on_each_member's_sign": {"agree": 2, "disagree": 0}, "on_each_pair's_order": {"agree": 1, "disagree": 0}, "mean_difference": 0.52, "mean_absolute_difference_as_percent_of_the_mean_size": 16.0, "mean_absolute_difference_in_changes_between_members_as_percent_of_their_mean_size": 0.0}, "rev-vdW-DF2 against r²SCAN+rVV10": {"on_each_member's_sign": {"agree": 2, "disagree": 0}, "on_each_pair's_order": {"agree": 1, "disagree": 0}, "mean_difference": 0.08, "mean_absolute_difference_as_percent_of_the_mean_size": 2.5, "mean_absolute_difference_in_changes_between_members_as_percent_of_their_mean_size": 28.6}, "PBE0-D3(BJ) against r²SCAN+rVV10": {"on_each_member's_sign": {"agree": 2, "disagree": 0}, "on_each_pair's_order": {"agree": 1, "disagree": 0}, "mean_difference": -0.11, "mean_absolute_difference_as_percent_of_the_mean_size": 3.4, "mean_absolute_difference_in_changes_between_members_as_percent_of_their_mean_size": 0.0}}}, {"quantity": "a typical barrier, in eV", "methods_and_checks": ["Plane-wave PAW DFT in VASP 6.6.1, at Γ, in periodic amorphous cells with no surface, which a learned potential quenched or annealed and DFT relaxed. The learned potential PET-MAD searched the bonds, and r²SCAN+rVV10 repeated a few. The other methods are single points at its structures. A molecule H–Y splits across a bond M–X, to give M–Y and X–H. It reacts, with no second one to help it, and energies have no zero-point term. A top is a path's highest saddle, and its barrier counts from the lowest minimum found before it, inside the film. A lowest value is among the few bonds that DFT repeated, and a typical one is a mean over about three near the potential's median. Energies over the free gas include the strain of making room in a cell of fixed volume, which a surface would spare, and which can outweigh the bonds' own energies in a dense film or for a large molecule. At a metal, Y usually ends among several cations, of which M is only one and needn't be the nearest, so a film's different bonds can give much the same products. In a silicate X may have no second Si, so that the reaction there cuts no bridge between two Si. These reactions missed our thin check against measurements: the lowest energies of reaction were about 1.1 eV (530%) too low, the measured ones lay between our lowest and typical ones, and one of three orders was wrong. In small molecules all four functionals put such tops about 0.2 eV (15%) under CCSD(T)'s, so their agreement doesn't bound the error. A typical value is also unsure by about 0.2 eV (11 to 27%), from the choice of bonds. In films with a metal, a harder search moved values by up to 0.4 eV (about half their size), and a large molecule's typical ones by far more."], "members": [{"member": "Si–N", "note": "It's over 3 bonds. M and X stay bonded at 3 of them.", "r²SCAN+rVV10": 2.16, "r²SCAN": 2.16, "rev-vdW-DF2": 2.02, "PBE0-D3(BJ)": 2.13}, {"member": "Si–O", "note": "It's over 3 bonds. M and X stay bonded at 3 of them. A doubt at one of them: The path's own end is only 0.18 eV under its top, so the way on to the products' lowest form may pass higher.", "r²SCAN+rVV10": 2.26, "r²SCAN": 2.27, "rev-vdW-DF2": 2.13, "PBE0-D3(BJ)": 2.29}], "agreement": {"margin": 0.1, "all methods": {"on_each_member's_sign": {"agree": 2, "disagree": 0}, "on_each_pair's_order": {"agree": 0, "disagree": 0, "too_close_to_tell": 1}}, "r²SCAN against r²SCAN+rVV10": {"on_each_member's_sign": {"agree": 2, "disagree": 0}, "on_each_pair's_order": {"agree": 0, "disagree": 0, "too_close_to_tell": 1}, "mean_difference": 0.005, "mean_absolute_difference_as_percent_of_the_mean_size": 0.2, "mean_absolute_difference_in_changes_between_members_as_percent_of_their_mean_size": null}, "rev-vdW-DF2 against r²SCAN+rVV10": {"on_each_member's_sign": {"agree": 2, "disagree": 0}, "on_each_pair's_order": {"agree": 0, "disagree": 0, "too_close_to_tell": 1}, "mean_difference": -0.135, "mean_absolute_difference_as_percent_of_the_mean_size": 6.1, "mean_absolute_difference_in_changes_between_members_as_percent_of_their_mean_size": null}, "PBE0-D3(BJ) against r²SCAN+rVV10": {"on_each_member's_sign": {"agree": 2, "disagree": 0}, "on_each_pair's_order": {"agree": 0, "disagree": 0, "too_close_to_tell": 1}, "mean_difference": 0.0, "mean_absolute_difference_as_percent_of_the_mean_size": 1.4, "mean_absolute_difference_in_changes_between_members_as_percent_of_their_mean_size": null}}}, {"quantity": "a typical energy of reaction, in eV", "methods_and_checks": ["Plane-wave PAW DFT in VASP 6.6.1, at Γ, in periodic amorphous cells with no surface, which a learned potential quenched or annealed and DFT relaxed. The learned potential PET-MAD searched the bonds, and r²SCAN+rVV10 repeated a few. The other methods are single points at its structures. A molecule H–Y splits across a bond M–X, to give M–Y and X–H. It reacts, with no second one to help it, and energies have no zero-point term. A top is a path's highest saddle, and its barrier counts from the lowest minimum found before it, inside the film. A lowest value is among the few bonds that DFT repeated, and a typical one is a mean over about three near the potential's median. Energies over the free gas include the strain of making room in a cell of fixed volume, which a surface would spare, and which can outweigh the bonds' own energies in a dense film or for a large molecule. At a metal, Y usually ends among several cations, of which M is only one and needn't be the nearest, so a film's different bonds can give much the same products. In a silicate X may have no second Si, so that the reaction there cuts no bridge between two Si. These reactions missed our thin check against measurements: the lowest energies of reaction were about 1.1 eV (530%) too low, the measured ones lay between our lowest and typical ones, and one of three orders was wrong. In small molecules all four functionals put such tops about 0.2 eV (15%) under CCSD(T)'s, so their agreement doesn't bound the error. A typical value is also unsure by about 0.2 eV (11 to 27%), from the choice of bonds. In films with a metal, a harder search moved values by up to 0.4 eV (about half their size), and a large molecule's typical ones by far more."], "members": [{"member": "Si–N", "note": "It's over 3 bonds. M and X stay bonded at 3 of them.", "r²SCAN+rVV10": 2.11, "r²SCAN": 2.63, "rev-vdW-DF2": 2.17, "PBE0-D3(BJ)": 2.01}, {"member": "Si–O", "note": "It's over 3 bonds. M and X stay bonded at 3 of them.", "r²SCAN+rVV10": 2.22, "r²SCAN": 2.74, "rev-vdW-DF2": 2.34, "PBE0-D3(BJ)": 2.1}], "agreement": {"margin": 0.1, "all methods": {"on_each_member's_sign": {"agree": 2, "disagree": 0}, "on_each_pair's_order": {"agree": 0, "disagree": 0, "too_close_to_tell": 1}}, "r²SCAN against r²SCAN+rVV10": {"on_each_member's_sign": {"agree": 2, "disagree": 0}, "on_each_pair's_order": {"agree": 1, "disagree": 0}, "mean_difference": 0.52, "mean_absolute_difference_as_percent_of_the_mean_size": 24.0, "mean_absolute_difference_in_changes_between_members_as_percent_of_their_mean_size": 0.0}, "rev-vdW-DF2 against r²SCAN+rVV10": {"on_each_member's_sign": {"agree": 2, "disagree": 0}, "on_each_pair's_order": {"agree": 1, "disagree": 0}, "mean_difference": 0.09, "mean_absolute_difference_as_percent_of_the_mean_size": 4.2, "mean_absolute_difference_in_changes_between_members_as_percent_of_their_mean_size": 54.5}, "PBE0-D3(BJ) against r²SCAN+rVV10": {"on_each_member's_sign": {"agree": 2, "disagree": 0}, "on_each_pair's_order": {"agree": 0, "disagree": 0, "too_close_to_tell": 1}, "mean_difference": -0.11, "mean_absolute_difference_as_percent_of_the_mean_size": 5.1, "mean_absolute_difference_in_changes_between_members_as_percent_of_their_mean_size": 18.2}}}]}